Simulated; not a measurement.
{"reaction": "[WO₃(OH)]⁻ + C₂H₆O₂ ⇌ [WO₂(C₂H₄O₂)(OH)(H₂O)]⁻", "what": "Exchange of hydroxide, oxide or water for C₂H₆O₂, to give W(VI) with 1 × ethylene glycol, at a net charge of −1", "ligand": {"name": "ethylene glycol", "as_a_neutral_molecule": "C₂H₆O₂", "SMILES_without_its_movable_protons,_and_with_its_donors_numbered": "[O-:1]CC[O-:2]"}, "about": "An equilibrium in water at 25 °C and infinite dilution, of the sort that decides what wet etches, cleans and polishes dissolve and keep in solution. A complex here has one central atom, and is given in its lowest form found, with whatever number of bound waters that has. Ions and ligands are crossed to fill series, so many of these species would really precipitate, polymerise or react further, or form too slowly to be seen, and none of that is considered.", "series": ["Exchange of hydroxide, oxide or water for C₂H₆O₂, to give M(VI) with 1 × ethylene glycol, at a net charge of −1", "Exchange of hydroxide, oxide or water for L, with a charge of 0, to give W(VI) with 1 × L, at a net charge of −1", "Exchange of hydroxide, oxide or water for C₂H₆O₂, to give W(VI) with n × ethylene glycol, at a net charge of −1", "Exchange of hydroxide, oxide or water for C₂H₆O₂, to give W(VI) with 1 × ethylene glycol, at a net charge of q"], "method": {"solvent": "There are two models of the water, both inside a continuum. The fuller one gives each solute 12 explicit outer waters, beyond any that are bound to its centre. The other has no outer waters. The continuum has no hydrogen bonds, and hydrates small or highly charged ions too weakly, so without outer waters a reaction that neutralises charge is often too favourable by many powers of ten.", "structures": "The learned potential OrbMol-v2, with a cheap continuum and corrections from DFT, searched the number of bound waters, the donors, the protons' places, the shape and the conformation. The lowest forms were then relaxed in B3LYP-D4 by PySCF, in C-PCM water with SMD's radii, with def2-SVP on H to F, def2-TZVP on heavier atoms (less the main groups' f functions), and diffuse functions on N, chalcogens and halogens. They were ranked by their free energy in ωB97M-V, the main method, less 8 kJ/mol for each bound water, which is our estimate of its gain from outer waters. The lowest was given outer waters, as were any close second and any likely form with one or two more bound waters, which may last only among outer ones. The lowest of those was then taken, by that method and the potential's vibrations, or by DFT's own where those were in doubt. It's used in every method. The model with no outer waters uses the form from which that cluster was begun, which needn't be its own lowest. Except under its clusters, a species is described below as it is with no outer waters.", "outer_waters": "The learned potential searched about 250 arrangements of the outer waters on that form, and B3LYP-D4 relaxed the whole of the likeliest cluster in which the solute keeps its protons and ligands. Its vibrations are from one-sided differences of DFT's forces, less the potential's estimate of their anharmonic error. A solute X has the chemical potential of X(H₂O)₁₂, less that of (H₂O)₁₂ at a twelfth of the liquid's concentration. One minimum so stands for the liquid's many arrangements. Bound waters may come off as it relaxes, which leaves more than 12 outer ones, and those further ones are subtracted at water's own chemical potential. The solute's conformation isn't searched again among the waters, so it may keep an inner hydrogen bond that they would really open. A free ligand, or an ion with only water's ligands, usually has the mean of two or three independent searches. Any CCSD(T) value with outer waters is ωB97M-V's, plus what CCSD(T) changes in the reaction without them, in which each proton is for this counted as H₃O⁺ less H₂O. There is none if a species has another form among the waters.", "free_energies": "All methods share the terms for nuclear motion: a rigid rotor with B3LYP-D4's unscaled harmonic vibrations, from differences of its forces, with Grimme's free-rotor entropy for modes under about 100 cm⁻¹. Small imaginary wavenumbers, which waters' nearly free turns often give, count as real. The terms include the spin's multiplicity and the symmetry number, which for a complex and its clusters is that of its donors on the nearest ideal polyhedron, halved if it's chiral and its ligand isn't. A linear complex has the whole molecule's, if that is larger. Other forms, conformers and orbital degeneracy aren't counted. Solutes are at 1 mol/L, and water is the pure liquid.", "stand_ins": "So it searched again, with a closed-shell element standing in for the centre, for the forms and outer waters of [WO₃(OH)]⁻, and for the forms and outer waters of [WO₂(C₂H₄O₂)(OH)(H₂O)]⁻. DFT relaxed both results with the real element, and the second was taken if it was clearly lower or a new form.", "energies": "Final energies are single points by PySCF, in the def2-TZVPD basis with density fitting, in SMD's continuum of water at 25 °C, with SMD18's radii for Br and I and at least 2 Å for each metal. Elements past Kr have def2's scalar-relativistic core potentials, and there is no other relativity, no spin–orbit coupling and no counterpoise correction. The second continuum is C-PCM, with 1.2 times the van der Waals radii (1.32 Å for H, and at least 2.4 Å for metals) and no surface tensions. The values in a vacuum are on the same structures. There most ions with two or more negative charges don't bind their last electrons, which only the basis holds in. CCSD(T) is a composite estimate of its basis limit in a vacuum, with ωB97M-V's solvation energy added: Hartree–Fock in quadruple zeta, MP2's correlation extrapolated from triple and quadruple zeta (both by PySCF), and Psi4's DLPNO-CCSD(T) less its local MP2 in triple zeta, with its normal cut-offs, but for a tight one on pairs and looser ones on triples. The bases are jun-cc-pV(n+d)Z for H, B to F and Al to Cl, cc-pwCVnZ for the d block, and aug-cc-pwCVnZ less its highest diffuse shell for the heavier p block, with core potentials from Cu on. The d block's outer cores and the heavier p block's d shells are correlated, and other cores are frozen. On 14 small reactions of ours, the local approximation was 0.014 eV (0.6% of their mean size) from canonical CCSD(T) on average, and at most 0.04 eV (3%), and bound every complex a little too weakly. The local approximation can err more for a metal's oxo ions than for other species. On seven such reactions it was within 0.04 eV of canonical CCSD(T) for four, and off by 1.0, 2.2 and 2.3 powers of ten for the rest, the last being for HMnO₄'s pKa with no outer waters, which it puts at −2.0 against the canonical −4.3 (about 50% off).", "water": "With outer waters, a water molecule's chemical potential is the step from (H₂O)₁₂ to (H₂O)₁₃, by the means of about 16 searches of each. Without them, it's that of one molecule in the continuum, at 55.34 mol/L.", "properties": "Charges, spins and Wiberg's bond orders are of ωB97M-V's orbitals in SMD, in intrinsic atomic orbitals that are built on the free atoms' Hartree–Fock orbitals. The frontier levels are that calculation's too, where the lowest empty one is often a diffuse state, and the dipole is about the centre of mass.", "tests": "Of 464 species that were searched again with twice the starts, 13 came out over 14 kJ/mol lower with outer waters, which is 2.5 powers of ten in a constant, and 13 as much higher. The largest fall was 25 kJ/mol. Of 925 searches of outer waters on ions that had several, 1 ended over 25 kJ/mol above their middle one, or the lower of two. Such a stray is left out, but wouldn't be noticed in a complex with a ligand, which nearly always has only one. In 189 reactions with no outer waters, ωB97M-V/def2-QZVPPD was 2.9 kJ/mol from the main method on average (4.2% of their free energies' mean size). In 189 reactions with no outer waters, ωB97M-V by Psi4 was 0.9 kJ/mol from the main method on average (1.3% of their free energies' mean size).", "runs": "The runs below include those on rival forms, whose warnings needn't apply to the forms that are used."}, "results": [{"model": "with 12 outer waters", "equation": "[WO₃(OH)]⁻ + C₂H₆O₂ ⇌ [WO₂(C₂H₄O₂)(OH)(H₂O)]⁻", "known_error": "We found too few measured constants of this sort to check it. As a rough guide, this is the check of our binding constants. Against 553 binding constants that were measured, or follow from measured constants, ωB97M-V's values with 12 outer waters were 2.5 powers of ten off on average (50% of their mean size), with a mean error of +1.8.", "scatter": "Independent searches of one solute's outer waters scatter by about 6 kJ/mol, which here is a standard deviation of about 1.4 in the value.", "log₁₀ K of exchange": {"ωB97M-V": 4.2, "PBE0-D3(BJ)": 1.1, "r²SCAN-D4": 3.7, "CCSD(T)": 2.9}, "agreement": "The 4 methods agree in sign, and span 3.1, or 74% of ωB97M-V's value. They share the structures and the model of the water, whose errors aren't in that spread."}, {"model": "with no outer waters", "equation": "[WO₃(OH)]⁻ + C₂H₆O₂ ⇌ [WO₂(C₂H₄O₂)(OH)(H₂O)]⁻", "known_error": "We found too few measured constants of this sort to check it. As a rough guide, this is the check of our binding constants. Against 553 binding constants that were measured, or follow from measured constants, ωB97M-V's values with no outer waters were 9.3 powers of ten off on average (185% of their mean size), with a mean error of +9.3.", "log₁₀ K of exchange": {"ωB97M-V": -0.9, "PBE0-D3(BJ)": -2.2, "r²SCAN-D4": 0.1, "LC-ωPBE-D3(BJ)": -1.1, "CCSD(T)": -2.2}, "agreement": "The 5 methods differ in sign, and span 2.3. They share the structures and the model of the water, whose errors aren't in that spread.", "in_another_continuum": {"ωB97M-V in C-PCM": 1.4}}], "free_energy's_parts_kJ_per_mol": {"ωB97M-V energy in a vacuum": -57.8, "ωB97M-V SMD solvation": 18.0, "B3LYP-D4 nuclear motion, with spin and symmetry": 45.2, "total with no outer waters": 5.3, "ωB97M-V change to the model with outer waters": -29.4, "total with 12 outer waters": -24.0}, "species": [{"species": "[WO₃(OH)]⁻", "spin": "singlet", "coordination_number": 4, "shape": "tetrahedral", "bonds_to_the_centre": [{"donor": "O", "B3LYP-D4_lengths_Å": [1.763, 1.764, 1.764], "ωB97M-V_bond_orders": [1.48, 1.46, 1.46]}, {"donor": "OH", "B3LYP-D4_lengths_Å": [1.92], "ωB97M-V_bond_orders": [0.77]}], "ωB97M-V_charges_e": {"W": 2.06, "O, on average": -0.88, "OH": -0.44}, "most_positive_proton": {"on": "O", "ωB97M-V_charge_e": 0.421, "B3LYP-D4_bond_length_Å": 0.972}, "ωB97M-V_levels_eV": {"highest filled": -10.281, "lowest empty": 0.87}, "ωB97M-V_dipole_D": 5.67, "ωB97M-V_SMD_solvation_energy_kJ_per_mol": -296.2, "CCSD_T1_diagnostic": 0.0234, "B3LYP-D4_zero_point_energy_kJ_per_mol": 54.7, "symmetry_number": 3, "searched": {"relaxations by the learned potential": 528, "constitutions ranked by DFT": 26, "forms that DFT began to relax": 17}, "other_forms": [{"form": "[WO₂(OH)₃]⁻", "spin": "singlet", "shape": "trigonal bipyramidal", "donors": {"O": 2, "OH": 3}, "free_energy_above_it_with_no_outer_waters_kJ_per_mol": {"ωB97M-V": 18.7, "PBE0-D3(BJ)": 23.8, "r²SCAN-D4": 16.5, "LC-ωPBE-D3(BJ)": 19.2}}, {"form": "[WO₂(OH)₃(H₂O)]⁻", "spin": "singlet", "shape": "octahedral", "donors": {"O": 2, "OH": 3, "H₂O": 1}, "free_energy_above_it_with_no_outer_waters_kJ_per_mol": {"ωB97M-V": 30.1, "PBE0-D3(BJ)": 40.4, "r²SCAN-D4": 26.9, "LC-ωPBE-D3(BJ)": 34.2}}], "forms_compared_with_outer_waters": {"about": "Each is from its own search, and as DFT left it. Their free energies are by ωB97M-V and the learned potential's vibrations, and are unsure by about 10 kJ/mol. ", "forms": [{"form": "[WO₃(OH)]⁻", "spin": "singlet", "shape": "tetrahedral", "donors": {"O": 3, "OH": 1}, "free_energy_kJ_per_mol": 0}, {"form": "[WO₂(OH)₃(H₂O)]⁻", "spin": "singlet", "shape": "octahedral", "donors": {"O": 2, "OH": 3, "H₂O": 1}, "free_energy_kJ_per_mol": 12}]}, "its_clusters_with_outer_waters": [{"hydrogen_bonds_given_to_the_outer_waters": 1, "hydrogen_bonds_taken_from_them": 6, "ωB97M-V_charge_on_them_e": -0.22, "B3LYP-D4_bonds_to_the_centre_Å": {"O": [1.767, 1.769, 1.77], "OH": [1.892]}, "ωB97M-V_chemical_potential_less_that_with_no_outer_waters_kJ_per_mol": 5.7}, {"hydrogen_bonds_given_to_the_outer_waters": 1, "hydrogen_bonds_taken_from_them": 7, "ωB97M-V_charge_on_them_e": -0.25, "B3LYP-D4_bonds_to_the_centre_Å": {"O": [1.768, 1.771, 1.773], "OH": [1.878]}, "ωB97M-V_chemical_potential_less_that_with_no_outer_waters_kJ_per_mol": -3.4}]}, {"species": "C₂H₆O₂", "spin": "singlet", "the_ligands'_movable_protons_are_on": {"alcohol O": 2}, "most_positive_proton": {"on": "O", "ωB97M-V_charge_e": 0.4, "B3LYP-D4_bond_length_Å": 0.97}, "ωB97M-V_most_negative_donor's_charge_e": -0.66, "ωB97M-V_levels_eV": {"highest filled": -10.149, "lowest empty": 1.141}, "ωB97M-V_dipole_D": 3.26, "ωB97M-V_SMD_solvation_energy_kJ_per_mol": -40.4, "CCSD_T1_diagnostic": 0.0103, "B3LYP-D4_zero_point_energy_kJ_per_mol": 222.2, "symmetry_number": 1, "searched": {"relaxations by the learned potential": 132, "constitutions ranked by DFT": 1, "forms that DFT began to relax": 4}, "its_clusters_with_outer_waters": [{"hydrogen_bonds_given_to_the_outer_waters": 2, "hydrogen_bonds_taken_from_them": 3, "ωB97M-V_charge_on_them_e": -0.06, "ωB97M-V_chemical_potential_less_that_with_no_outer_waters_kJ_per_mol": 10.6}, {"hydrogen_bonds_given_to_the_outer_waters": 2, "hydrogen_bonds_taken_from_them": 3, "ωB97M-V_charge_on_them_e": -0.03, "ωB97M-V_chemical_potential_less_that_with_no_outer_waters_kJ_per_mol": 19.2}, {"hydrogen_bonds_given_to_the_outer_waters": 2, "hydrogen_bonds_taken_from_them": 3, "ωB97M-V_charge_on_them_e": -0.04, "ωB97M-V_chemical_potential_less_that_with_no_outer_waters_kJ_per_mol": 11.1}]}, {"species": "[WO₂(C₂H₄O₂)(OH)(H₂O)]⁻", "spin": "singlet", "coordination_number": 6, "shape": "distorted octahedral", "opposite_each_other": ["H₂O and O", "O and alcohol O of C₂H₄O₂", "OH and alcohol O of C₂H₄O₂"], "bonds_to_the_centre": [{"donor": "alcohol O of C₂H₄O₂", "B3LYP-D4_lengths_Å": [1.969, 2.041], "ωB97M-V_bond_orders": [0.71, 0.55]}, {"donor": "O", "B3LYP-D4_lengths_Å": [1.751, 1.766], "ωB97M-V_bond_orders": [1.56, 1.52]}, {"donor": "OH", "B3LYP-D4_lengths_Å": [1.96], "ωB97M-V_bond_orders": [0.71]}, {"donor": "H₂O", "B3LYP-D4_lengths_Å": [2.585], "ωB97M-V_bond_orders": [0.12]}], "ωB97M-V_charges_e": {"W": 2.04, "C₂H₄O₂": -1.02, "O, on average": -0.81, "OH": -0.47, "H₂O": 0.08}, "most_positive_proton": {"on": "O", "ωB97M-V_charge_e": 0.421, "B3LYP-D4_bond_length_Å": 0.97}, "ωB97M-V_levels_eV": {"highest filled": -9.52, "lowest empty": 0.933}, "ωB97M-V_dipole_D": 9.71, "ωB97M-V_SMD_solvation_energy_kJ_per_mol": -318.6, "CCSD_T1_diagnostic": 0.02, "B3LYP-D4_zero_point_energy_kJ_per_mol": 280.0, "symmetry_number": 0.5, "searched": {"relaxations by the learned potential": 352, "constitutions ranked by DFT": 42, "forms that DFT began to relax": 18}, "other_forms": [{"form": "[WO₂(C₂H₄O₂)(OH)]⁻", "spin": "singlet", "shape": "trigonal bipyramidal", "donors": {"alcohol O of C₂H₄O₂": 2, "OH": 1, "O": 2}, "free_energy_above_it_with_no_outer_waters_kJ_per_mol": {"ωB97M-V": -9.9, "PBE0-D3(BJ)": -15.4, "r²SCAN-D4": -8.9, "LC-ωPBE-D3(BJ)": -13.8}}], "B3LYP-D4_harmonic_wavenumbers_cm⁻¹": "102 115 128 131 139 168 172 192 254 268 281 309 327 378 382 433 471 550 579 612 702 840 890 910 933 1067 1085 1131 1238 1247 1353 1378 1464 1469 1580 2990 3000 3052 3076 3762 3808 3841", "B3LYP-D4_atoms_Å": "W 0.000 0.000 0.000; O -0.981 -1.466 -1.026; C -0.538 -1.776 -2.330; C 0.953 -1.447 -2.366; O 1.119 -0.266 -1.598; H -0.720 -2.840 -2.564; H -1.084 -1.167 -3.077; H 1.540 -2.268 -1.911; H 1.319 -1.284 -3.394; O 0.525 1.673 0.205; O -1.711 0.130 0.946; O 0.928 -0.911 1.173; O -1.413 1.251 -1.767; H -2.389 -0.515 0.697; H -1.785 2.058 -1.377; H -2.184 0.730 -2.040", "forms_compared_with_outer_waters": {"about": "Each is from its own search, and as DFT left it. Their free energies are by ωB97M-V and the learned potential's vibrations, and are unsure by about 10 kJ/mol. ", "forms": [{"form": "[WO₂(C₂H₄O₂)(OH)(H₂O)]⁻", "spin": "singlet", "shape": "octahedral", "donors": {"alcohol O of C₂H₄O₂": 2, "O": 2, "OH": 1, "H₂O": 1}, "free_energy_kJ_per_mol": 0}, {"form": "[WO₂(C₂H₄O₂)(OH)]⁻", "spin": "singlet", "shape": "trigonal bipyramidal", "donors": {"alcohol O of C₂H₄O₂": 2, "OH": 1, "O": 2}, "free_energy_kJ_per_mol": 13}]}, "its_clusters_with_outer_waters": [{"hydrogen_bonds_given_to_the_outer_waters": 3, "hydrogen_bonds_taken_from_them": 7, "ωB97M-V_charge_on_them_e": -0.28, "B3LYP-D4_bonds_to_the_centre_Å": {"alcohol O of C₂H₄O₂": [2.018, 2.096], "O": [1.749, 1.761], "OH": [1.917], "H₂O": [2.388]}, "ωB97M-V_chemical_potential_less_that_with_no_outer_waters_kJ_per_mol": -14.6}], "the_first_cluster's_B3LYP-D4_atoms_Å": "W 0.000 0.000 0.000; O -0.778 -1.510 -1.228; C -0.174 -1.701 -2.501; C 1.258 -1.200 -2.388; O 1.205 -0.005 -1.619; H -0.205 -2.766 -2.784; H -0.725 -1.122 -3.264; H 1.888 -1.942 -1.866; H 1.700 -0.991 -3.376; O 0.495 1.640 0.409; O -1.638 -0.120 0.989; O 1.011 -1.015 1.003; O -1.431 1.155 -1.524; H -2.105 -0.965 1.262; H -1.712 2.066 -1.268; H -2.248 0.645 -1.704; O -5.128 -1.326 0.252; H -5.304 -0.420 0.600; H -4.550 -1.177 -0.532; O -2.003 3.734 -0.774; H -2.518 4.268 -1.397; H -1.051 3.981 -0.913; O -5.545 1.275 1.151; H -5.941 1.321 2.034; H -4.638 1.667 1.254; O 0.698 3.927 -1.041; H 0.879 3.484 -1.901; H 0.709 3.163 -0.415; O -1.462 -3.795 -0.045; H -1.215 -2.961 -0.535; H -1.820 -4.400 -0.711; O -3.005 2.218 1.408; H -2.501 1.380 1.271; H -2.700 2.807 0.687; O -3.325 -0.877 -1.797; H -2.442 -1.267 -1.559; H -3.522 -1.197 -2.689; O 1.203 2.237 -3.227; H 0.426 2.194 -3.804; H 1.146 1.423 -2.671; O -2.989 -2.285 1.693; H -2.564 -2.951 1.104; H -3.825 -2.023 1.231; O 3.647 1.064 -1.049; H 2.765 0.672 -1.265; H 3.653 1.918 -1.506; O 3.679 1.433 1.693; H 4.605 1.336 1.960; H 3.686 1.306 0.714; O 1.121 -3.819 1.086; H 1.161 -2.838 1.088; H 0.239 -3.996 0.697"}], "run_times": ["a search by a learned potential (OrbMol-v2, with a cheap continuum), with single points by B3LYP-D4 in C-PCM water in PySCF, 3 runs (3 to 15 atoms): 18 to 55 s each on 8 vCPUs (AMD EPYC, Intel Xeon).", "relaxation of the likeliest forms by B3LYP-D4 in C-PCM water, in PySCF, 3 runs (3 to 10 atoms): 17 to 151 s each on 4 vCPUs (AMD EPYC).", "a search by a learned potential (OrbMol-v2, with a cheap continuum), with single points and forces by B3LYP-D4 in C-PCM water in PySCF, 2 runs (15 to 22 atoms): 215 to 653 s each on 8 vCPUs (AMD EPYC, Intel Xeon).", "relaxation of the likeliest forms by B3LYP-D4 in C-PCM water, in PySCF, 5 runs (12 to 19 atoms): 144 to 712 s each on 8 vCPUs (AMD EPYC, Intel Xeon).", "a search by a learned potential (OrbMol-v2, with a cheap continuum and a closed-shell stand-in for the centre), with single points by B3LYP-D4 in C-PCM water in PySCF (15 atoms): 76 s on 8 vCPUs (AMD EPYC).", "a search by a learned potential (OrbMol-v2, with a cheap continuum and a closed-shell stand-in for the centre), with single points and forces by B3LYP-D4 in C-PCM water in PySCF, 2 runs (15 to 22 atoms): 191 to 520 s each on 8 vCPUs (AMD EPYC).", "vibrations by B3LYP-D4 in C-PCM water, in PySCF, 5 runs (3 to 12 atoms): 5 to 345 s each on 4 vCPUs (AMD EPYC).", "def2-TZVPD single points in PySCF, in four functionals in SMD water, and in ωB97M-V also in C-PCM and a vacuum, 13 runs (3 to 19 atoms): 11 to 698 s each on 4 vCPUs (AMD EPYC, Intel Xeon).", "a search for forms with more bound waters by a learned potential (OrbMol-v2, with a cheap continuum), with single points by B3LYP-D4 in C-PCM water in PySCF, 2 runs (15 to 19 atoms): 35 to 56 s each on 8 vCPUs (AMD EPYC, Intel Xeon).", "a search of outer waters by a learned potential (OrbMol-v2, with a cheap continuum), 9 runs (42 to 52 atoms): 451 to 1,114 s each on 32 vCPUs (AMD EPYC, Intel Xeon).", "relaxation with outer waters by B3LYP-D4 in C-PCM water, in PySCF, 15 runs (42 to 52 atoms): 384 to 1,639 s each on 16 vCPUs (AMD EPYC, Intel Xeon).", "a search of outer waters by a learned potential (OrbMol-v2, with a cheap continuum), with a closed-shell stand-in for the centre, 6 runs (42 to 52 atoms): 504 to 1,341 s each on 32 vCPUs (AMD EPYC, Intel Xeon).", "def2-TZVPD single points in PySCF, in three functionals in SMD water, 9 runs (42 to 52 atoms): 429 to 1,217 s each on 16 vCPUs (AMD EPYC, Intel Xeon).", "vibrations with outer waters by B3LYP-D4 in C-PCM water, in PySCF, 7 runs (42 to 52 atoms): 1,143 to 2,091 s each on 32 vCPUs (AMD EPYC).", "vibrations by B3LYP-D4 in C-PCM water, in PySCF, 2 runs (13 to 16 atoms): 173 to 284 s each on 16 vCPUs (AMD EPYC)."]}